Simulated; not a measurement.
{"formula": "Tl3WBr8", "space_group": "Cmc2_1", "property": "magnetic ground state among collinear orders", "method": {"name": "r²SCAN+U+rVV10 (U = 3 eV on W)", "program": "dft", "known_error": "On oxides and halides with a U in our tests, it told rightly whether a magnet has a net moment or is an antiferromagnet in 158 of 184, missed measured ordered moments by 0.3 μB on average, and gave an order to 10 of 11 that really have none. Its competing phases and elements may have used any of our builds. Put on one zero, their energies agreed within 0.13 meV per atom in nine of ten, but about one magnetic run in fifty ended in another state."}, "notes": ["The moments are spins alone, and a site's is that within a sphere whose radius is about 0.4 of its atom's shortest bond. That holds only a third to three quarters of a 4d or 5d ion's spin.", "A label such as Tl1 counts that element's sites, in the structure's order.", "The values with spin–orbit coupling rest on a further run, with no atom moved and the spins started along c. All the others leave it out.", "The magnetic orders were compared without spin–orbit coupling, which is strong on W, and can change which is lowest.", "With a U, an order of the d orbitals can distort a crystal far more than it really does."], "caution": "Some of these results are doubtful; see the notes after them.", "structure": {"cell": {"a": 8.694, "b": 17.995, "c": 9.725}, "sites": [["Tl", "4a", 0, 0.1667, 0], ["Tl", "8b", 0.2409, 0.061, 0.4069], ["W", "4a", 0, 0.3417, 0.501], ["Br", "4a", 0, 0.0161, 0.1394], ["Br", "4a", 0, 0.2106, 0.408], ["Br", "4a", 0, 0.3265, 0.0015], ["Br", "4a", 0, 0.4713, 0.6088], ["Br", "8b", 0.2062, 0.304, 0.6684], ["Br", "8b", 0.2097, 0.3803, 0.3308]], "relaxed_in": "r²SCAN+U+rVV10 (U = 3 eV on W)", "starting_structure": "a calculated one from the Alexandria database"}, "values": {"magnetic_order": "ferromagnetic", "kind_of_order_is_decided_in_this_method": false, "net_moment_μB_per_formula_unit": 1.0, "magnetisation_T": 0.031, "site_moments_μB": {"Tl1": -0.17, "W": 1.28, "Br1": -0.1, "Br3": -0.15, "Br6": -0.07, "Br5": -0.05}, "with_spin_orbit": {"sizes_of_spin_moments_μB": {"Tl": {"from": 0.0, "to": 0.17}, "W": 1.25}, "net_spin_moment_μB_per_formula_unit": 0.97}, "without_it_on_the_same_k_points": {"sizes_of_spin_moments_μB": {"Tl": {"from": 0.0, "to": 0.17}, "W": 1.28}, "net_spin_moment_μB_per_formula_unit": 1.0}, "list_of_orders_from_another_structure_or_filling": [{"order": "parallel spins (0.9 μB on W)", "energy_meV_per_magnetic_atom": 0}, {"order": "spins opposed in all of the W–W pairs at 7.36 Å (0.9 μB on W)", "energy_meV_per_magnetic_atom": 0.3}, {"order": "spins opposed in 1/3 of the W–W pairs at 7.36 Å (0.9 μB on W)", "energy_meV_per_magnetic_atom": 1.0}]}, "ground_state": {"method": "r²SCAN+U+rVV10", "program": "dft", "energy_above_hull_meV_per_atom": 72}, "notes_on_the_results": {"notes": ["By their coarse meshes of k-points, the list's energies can be several meV off.", "The runs in the list of orders had another structure, spin state or filling of the orbitals than the ground state, so their energies don't measure the coupling of its spins.", "The crystal's relaxation began in space group P6_3mc with 24 atoms in the primitive cell, and didn't keep that symmetry.", "The magnetic order is undecided, since the lowest states are too close to rank with confidence. One of them has opposed spins and no net moment, and the values are for another. The spins lie 7.4 Å or more apart and hardly couple, so they would be paramagnetic at all but the lowest temperatures.", "This is the lowest state found from 12 collinear starts. The list's distances and energies, per W, are from rougher runs with fewer k-points, on one structure from earlier in the search, far from the final one. With the two compared states relaxed and with the full k-points, the best other state (spins opposed in 1/3 of the pairs at 7.36 Å) lies 0.2 meV per W higher. In the rougher runs, an opposed order at +0.3 meV per W has a gap in r²SCAN+U+rVV10 that is 0.14 eV wider than parallel spins'.", "Parallel spins gain 176 meV per W by a distortion that changes the crystal's symmetry, to which an opposed order led, and the comparison allows for that.", "The electrons with a U may settle in several states, and this is the lowest that a search found in this cell. The orbitals with a U have less symmetry than the starting structure, and the atoms were free to follow.", "The gap in r²SCAN+U+rVV10 may be too narrow, but a U on Mo or W can also open a gap in a crystal that is really a metal."]}}